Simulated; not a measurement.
{"formula": "Li3Rh2IrO6", "space_group": "C2/m", "property": "effective masses", "method": {"name": "r²SCAN without spin–orbit coupling or phonons, as the bare bands' conductivity masses, averaged over each edge's carriers at 300 K", "program": "The DFT code and BoltzTraP2 26.3.1"}, "notes": ["A carrier's mass is the harmonic mean over directions.", "The distance to the next band is the least at one k-point, among the states within 0.1 eV of the edge.", "Spin–orbit coupling on its heavy atoms can change the masses markedly.", "Coordinates of k are in the reciprocal axes of the conventional cell.", "The remaining notes are on the crystal's structure and ground state.", "In our tests on compounds of Rh, Ir, Pd, Pt or Au with oxygen or a halogen, the gap in r²SCAN was typically 30 to 50% narrower than HSE06's, which may itself be too wide.", "With spin–orbit coupling a gap in r²SCAN is usually too narrow, so it needn't be nearer the real one than the gap without."], "caution": "Some of these results are doubtful; see the notes after them.", "values": {"electron_mass_mₑ": 1.8, "electron_masses_by_direction_mₑ": {"at 3° from [101]": 1.6, "along b": 1.8, "at 2° from [10−1]": 2.2}, "electron_density_of_states_mass_mₑ": 3.0, "effective_density_of_conduction_states_at_300_K_per_cm3": 1.3e+20, "conduction_bottom_at": "near k = (0.21, 1, 0.3)", "distance_to_the_next_conduction_band_eV": 0.19, "hole_mass_mₑ": 9.2, "hole_masses_by_direction_mₑ": {"at 13° from [10−1]": 6.0, "along b": 12, "at 17° from [101]": 13}, "hole_density_of_states_mass_mₑ": 16, "effective_density_of_valence_states_at_300_K_per_cm3": 1.6e+21, "valence_top_at": "near k = (0.23, 0.82, 0.1)", "distance_to_the_next_valence_band_eV": 0.08}, "structure": {"cell": {"a": 5.327, "b": 9.226, "c": 4.982, "beta": 110.89}, "sites": [["Li", "2a", 0, 0, 0], ["Li", "4g", 0, 0.3333, 0], ["Rh", "4h", 0, 0.1667, 0.5], ["Ir", "2d", 0, 0.5, 0.5], ["O", "4i", 0.2415, 0, 0.7278], ["O", "8j", 0.2432, 0.3328, 0.7278]], "relaxed_in": "r²SCAN", "starting_structure": "a calculated one from the Alexandria database"}, "ground_state": {"method": "r²SCAN", "program": "dft", "energy_above_hull_meV_per_atom": 53, "magnetic_order": "none"}, "notes_on_the_results": {"notes": ["The gap of these bands, 1.60 eV, is well under HSE06's with spin–orbit coupling, 2.74, but HSE06 can overstate the gaps of such compounds, so either may be the nearer."], "on_the_method": {"known_error": "We have no test on bands as narrow as its holes', whose masses depend strongly on the functional, and whose real carriers often hop as small polarons."}}, "run_times": {"this_property": ["r²SCAN single point with band energies, 4 runs (12 atoms, 100 k-points): from 8 s (bands at 165 k-points) to 10 s (bands at 320 k-points) on 16 vCPUs (Intel Xeon), summing to 36 s.", "r²SCAN single point with band energies, 2 runs (12 atoms, 100 k-points): 6 s (bands at 2 k-points) and 10 s (bands at 56 k-points) on 4 vCPUs (Intel Xeon).", "BoltzTraP2, band interpolation and Boltzmann transport (12 atoms, 6 bands, 470 irreducible k-points): 14 s on 4 vCPUs (Intel Xeon).", "Together these used 12 vCPU-minutes."]}}